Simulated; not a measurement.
{"formula": "Rb2U3Se8", "space_group": "C2/m", "property": "orbital make-up of the electronic states", "method": {"name": "r²SCAN+rVV10, with Löwdin's projections of the states", "program": "our DFT code", "known_error": "In our tests on 61 crystals, our DFT code and VASP agreed within 0.05 eV on a centre and 1 point on a share nine times in ten, but another choice of orbitals often changes a share by 10 to 60% of itself, and typically moves a centre by 0.1 eV, or by 0.3 for an early metal's d and 0.7 for a metal's p."}, "notes": ["Our DFT code projects the states on free atoms' orbitals, made orthogonal by Löwdin's method, and our own script averages over energy, so counts and shares are approximate.", "A shell's centre is the mean energy of the middle 80% of its filled states, over all its element's atoms, and its marks are the means around their 10% and 90% points. Its count includes its share of the bonds, so a formally empty shell has one too.", "Energies are from the valence-band top, and states are counted down to −12 eV, or −17 for Rb 4p, U 6d and Se 4p. A shell may have gaps between its marks, so its centre is a mean and needn't be a level. Weight in a distant band can pull a mark far out, and the centre too.", "In reality the 5f states of U are much changed by spin–orbit coupling and by correlation, which are left out, so their figures are only a rough guide.", "The shares of the highest filled and the lowest empty state are means over any states that are degenerate with them. Those within 0.3 eV can differ, since a flatter band nearby can outweigh that state.", "The rest of the states lies in shells that aren't named, such as most elements' outer s, or in no orbital, as between the atoms. Most metals' empty p shells aren't projected on, so their neighbours' counts and shares take in part of that weight.", "The d shell of U is wide enough to take in part of the neighbours' states, so its weight in the filled states can be too high.", "These states are calculated without spin–orbit coupling, which would split Rb 4p and Se 4p, and could mix or swap the make-up of the band edges.", "The remaining notes are on the crystal's structure and ground state.", "A partly filled 5f shell has several states in r²SCAN, and a calculation can end in one that is up to 0.1 eV per atom above the lowest, with another gap and another ranking of the magnetic orders.", "The ground state's moments on uranium are the spins alone, without the orbital moments that spin–orbit coupling brings. The real moments on uranium, and their order, may be quite different, or they may vanish.", "r²SCAN puts the filled 5f levels of uranium too high and the empty ones too low, so the real gap may be much wider than r²SCAN's.", "The ground state's two gaps alone don't show whether spin–orbit coupling has inverted the bands.", "r²SCAN+rVV10 can choose the wrong magnetic order, or give one to a crystal that really has none."], "caution": "The crystal's structure or ground state is in some doubt; see the notes after the results.", "structure": {"cell": {"a": 16.164, "b": 8.383, "c": 7.205, "beta": 107.96}, "sites": [["Rb", "4i", 0.2665, 0, 0.8339], ["U", "2a", 0, 0, 0], ["U", "4h", 0, 0.2584, 0.5], ["Se", "4i", 0.0972, 0, 0.397], ["Se", "4i", 0.3929, 0, 0.5364], ["Se", "8j", 0.095, 0.2289, 0.8901]], "relaxed_in": "r²SCAN+rVV10", "starting_structure": "a calculated one from the Alexandria database"}, "values": {"filled_shells": {"Rb 4p": {"electrons_per_atom": 6.0, "centre_eV": -10.8, "lower_mark_eV": -11.0, "upper_mark_eV": -10.7}, "U 6d": {"electrons_per_atom": 2.5, "centre_eV": null, "lower_mark_eV": null, "upper_mark_eV": -1.9}, "U 5f": {"electrons_per_atom": 2.8, "centre_eV": -1.16, "lower_mark_eV": -2.2, "upper_mark_eV": -0.3}, "Se 4p": {"electrons_per_atom": 4.4, "centre_eV": -2.22, "lower_mark_eV": -3.5, "upper_mark_eV": -1.2}}, "shares_within_0.3_eV_of_the_valence_band_top_percent": {"U 5f": 89, "Se 4p": 6, "U 6d": 3, "the rest": 2}, "shares_within_0.3_eV_of_the_conduction_band_bottom_percent": {"U 5f": 72, "Se 4p": 15, "U 6d": 10, "the rest": 3}, "shares_of_the_highest_filled_state_percent": {"U 5f": 81, "Se 4p": 11, "U 6d": 7, "the rest": 2}, "shares_of_the_lowest_empty_state_percent": {"U 5f": 74, "Se 4p": 13, "U 6d": 10, "the rest": 3}, "other_spins_edge_below_the_valence_band_top_eV": 0.77, "other_spins_edge_above_the_conduction_band_bottom_eV": 0.34, "top_and_bottom_have_opposite_spins": false}, "ground_state": {"method": "r²SCAN+rVV10", "program": "our DFT code", "energy_above_hull_meV_per_atom": 63, "magnetic_order": "ferrimagnetic", "kind_of_order_is_decided_in_this_method": false}, "notes_on_the_results": {"notes": ["Part of U 6d lies far down, among the s bands, which pull its lower mark down to −12.4 eV, and can pull its centre too, which comes out at −4.07 eV, so neither is given as a value.", "The highest energy at which Rb 4p holds most of the states is −10.57 eV, and the next band begins 6.60 eV above that.", "The remaining notes are on the crystal's structure and ground state.", "The magnetic order is undecided, since the lowest states are too close to rank with confidence."]}, "run_times": {"this_property": ["Our DFT code, r²SCAN+rVV10 single point with density of states (13 atoms, 80 k-points, 8×8×8 k-mesh for the density of states, spin-polarised): 4.6 min on 16 vCPUs (Intel Xeon)."]}}